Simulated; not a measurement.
{"formula": "ScIr2Ga3", "space_group": "Cmcm", "property": "electric field gradients and quadrupole couplings", "method": {"name": "r²SCAN", "program": "dft", "known_error": "These runs use's own PAW data, which differ from the ground state's."}, "notes": ["The gradients are for atoms at rest. Vzz is the tensor's principal value of largest size. A coupling is the size of eQVzz/h, for the isotope's tabulated quadrupole moment Q (Stone, IAEA, INDC(NDS)-0833, 2021). A site's number counts its element's sites in the structure's order.", "Spin–orbit coupling is left out, which can move the gradients at and beside Ir. In our tests it moved some heavy elements' by next to nothing, and Bi's in Bi₂Se₃ by over half."], "caution": "Some of these results are doubtful; see the notes after them.", "structure": {"cell": {"a": 8.905, "b": 7.946, "c": 5.611}, "sites": [["Sc", "4c", 0, 0.1093, 0.25], ["Ir", "8e", 0.2656, 0, 0], ["Ga", "4c", 0, 0.4795, 0.25], ["Ga", "8g", 0.1571, 0.7693, 0.25]], "relaxed_in": "r²SCAN", "starting_structure": "a calculated one from the Alexandria database"}, "values": {"sites": {"Sc": {"Vzz_1e21_V_per_m2": -4.81, "asymmetry": 0.94, "isotope": "45Sc", "quadrupole_coupling_size_MHz": 25.6, "highest_NQR_line_MHz": 4.96}, "Ir": {"Vzz_1e21_V_per_m2": -16.7, "asymmetry": 0.57, "Vzz_axis": "along c", "isotope": "191Ir", "quadrupole_coupling_size_MHz": 329, "highest_NQR_line_MHz": 173}, "Ga1": {"Vzz_1e21_V_per_m2": 13.0, "asymmetry": 0.8, "isotope": "69Ga", "quadrupole_coupling_size_MHz": 53.8, "highest_NQR_line_MHz": 29.6}, "Ga2": {"Vzz_1e21_V_per_m2": -7.08, "asymmetry": 0.45, "isotope": "69Ga", "quadrupole_coupling_size_MHz": 29.3, "highest_NQR_line_MHz": 15.1}}}, "ground_state": {"method": "r²SCAN", "program": "dft", "energy_above_hull_meV_per_atom": 92, "magnetic_order": "none"}, "notes_on_the_results": {"notes": ["By Löwdin's projections in the DFT code, Ir's d orbitals hold 8.13 electrons, and dxy + dx²−y² − (dxz + dyz)/2 − dz² is +0.14, with z along the axis of Vzz. These counts move charge from anions to cations, so they compare only between sites with like neighbours, and to about 0.03 electron. A positive imbalance makes Vzz more positive, but uneven p orbitals, which aren't counted, often outweigh it.", "The gradient at Ir is less sure than the known error says.", "At Sc, Ga1 and Ga2, a coarser mesh of k-points may change the gradient by up to a quarter, or by 0.04 × 10²¹ V/m² where it is small.", "Where the asymmetry is near 1, Vzz's sign and axis say little."]}, "run_times": {"this_property": ["r²SCAN single point with electric field gradients (12 atoms, 960 k-points): 50 s on 4 vCPUs (Intel Xeon).", "r²SCAN single point with electric field gradients on a coarser k-mesh as a check (12 atoms, 500 k-points): 76 s on 4 vCPUs (Intel Xeon).", "r²SCAN single point (12 atoms, 500 k-points): 8 s on 16 vCPUs (AMD EPYC).", "Together these used 11 vCPU-minutes."]}}